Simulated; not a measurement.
{"step": "SiF(CH3)2* → SiFCH3* + CH3*", "face": "Ir(111)", "about": "Part of a network of reactions for the thermal atomic layer deposition of Ir on itself. The slab was cut from the crystal at rev-vdW-DF2's lattice (a = 3.859 Å), and is 11.1 Å thick, with its lowest 67% of atoms held. In rev-vdW-DF2's tests of this slab with Cl, CO and an adatom, a finer k-mesh than the energies' moved an energy of adsorption by up to 0.02 eV (1.0%), a wider cell (where the site was the same) by 0.05 eV (2.3%), and more held layers by 0.06 eV (2.9%), where the percentages are of those energies' mean size.", "method": "Plane-wave PAW DFT in our DFT code. rev-vdW-DF2 made the structures and vibrations, from starts that learned potentials proposed, and r²SCAN+rVV10, optB88-vdW and RPBE are single points on those structures. optB88-vdW is close kin to rev-vdW-DF2, so their agreement shows little, and RPBE has no dispersion, so it binds large fragments too weakly. A star marks what is adsorbed. Each fragment is alone in its cell on a clean face, where a film that grows is crowded and rough. Energies are electronic, with no zero-point energy unless they say so. The slab is Ir96, with its lowest 64 atoms held, in a cell of 1.03 nm² by 27.5 Å, with a dipole correction. Its k-mesh is 2×2 shifted for structures and 3×3 shifted for energies, which are extrapolated from a Gaussian smearing of 0.2 eV. Each energy had a search for lower electronic states. rev-vdW-DF2's also tested for a magnet, and the other methods have spin only where it found one. Wavenumbers are with the slab held still, so by the reduced mass the stretch of a bond to one of its atoms is too low, by up to about half where that atom is much the lighter. Reactants and products are each at their lowest found, and apart, from runs that aren't among those timed here. Atoms count as bonded within 1.22 times the sum of their covalent radii plus 0.1 Å, and hollows of different stacking aren't told apart.", "search": "The learned potential PET-MAD began 18 scans and 40 guesses with the bonds half made, and refined the lowest, which it also tried at 24 other places. Another learned potential climbed from 32 copies of the lowest tops. DFT tried 2 of the lowest paths, and a lower one may exist. Moves between sites and conformers are taken to be faster than the step. One calculator jumped between all these structures, which is the likely cause of any warning on its trajectory's energy.", "known_errors": ["Against 15 barriers of small molecules on Ru, Rh, Ir and NiAl, derived from measurements (three are those of functionals that match molecular beams, one of them RPBE), the mean absolute error was 0.41 eV (46% of the mean size) in rev-vdW-DF2, 0.50 (55%) in r²SCAN+rVV10, 0.35 (39%) in optB88-vdW and 0.16 (18%) in RPBE. On average rev-vdW-DF2 put the 7 from the gas 0.56 eV (77%) too low, the 5 splittings on the surface 0.29 eV (31%) too low and the 3 recombinations 0.28 eV (22%) too high. In rev-vdW-DF2, 29 differences between them of over 0.2 eV (0.87 on average) were 58% off, and 86% had the right sign. So rev-vdW-DF2 missed our pass mark (0.2 eV and 25%, with differences under 50% off and 85% right in sign). RPBE met it. Trends between faces are barely tested. No measured case had a halogen, a precursor or a large ligand, or was on Mo or a silicide.", "A random 162 steps were searched again on PET-MAD alone, about three times as hard and from another seed. In rev-vdW-DF2 its top was over 0.1 eV lower (about 14% of a typical barrier) in 24, and that much higher in 11. Only 10 of the lower ones were converged saddles that lead to the products, and those were at most 0.5 eV lower.", "As a test of the program alone, VASP made r²SCAN+rVV10 single points on the same structures for 1099 steps of smaller fragments without spin. Its barriers differed from our DFT code's by a mean 0.004 eV (0.6% of their mean size), and by at most 0.03."], "outcome": "The top is a saddle that was converged on DFT's forces, with a negative curvature along its mode. DFT relaxations from its two sides gave the structures before and after it. Those could stop at 0.05 eV/Å, so either may be a shelf and no true minimum.", "top_above_the_reactants_eV": {"rev-vdW-DF2": 0.28, "r²SCAN+rVV10": 0.2, "optB88-vdW": 0.4, "RPBE": 0.46, "range": "0.26 eV, 78% of their mean size (0.20 eV without RPBE)"}, "reaction_energy_eV": {"rev-vdW-DF2": -0.47, "r²SCAN+rVV10": -0.54, "optB88-vdW": -0.38, "RPBE": -0.36, "range": "0.18 eV, 41% of their mean size (0.16 eV without RPBE)", "signs": "agree"}, "rates": {"about": "By transition-state theory, at kT/h over the highest in free energy of the top and the two sides, with no tunnelling, diffusion or count of equivalent paths. Where two fragments meet, a constant is per site, and is to be multiplied by both coverages. The adsorbate's atoms vibrate harmonically on a rigid slab, with imaginary modes and those under 50 cm⁻¹ raised to that, which understates the entropy of what is loosely bound.", "°C": [200, 300, 400], "forward": {"rev-vdW-DF2_zero_point_change_to_the_top_eV": -0.02, "rev-vdW-DF2_prefactor_over_the_top_at_300_°C_per_s": "8.4e+11", "log10_rate_constant_per_s": {"rev-vdW-DF2": [9.2, 9.7, 10.0], "r²SCAN+rVV10": [10.0, 10.4, 10.6], "optB88-vdW": [7.9, 8.6, 9.1], "RPBE": [7.2, 8.1, 8.6], "range": [2.8, 2.3, 2.0], "range_without_RPBE": [2.1, 1.8, 1.5]}}, "backward": {"rev-vdW-DF2_zero_point_change_to_the_top_eV": 0.0, "rev-vdW-DF2_prefactor_over_the_top_at_300_°C_per_s": "3.0e+11", "log10_rate_constant_per_s": {"rev-vdW-DF2": [3.5, 4.9, 5.9], "r²SCAN+rVV10": [3.7, 5.0, 6.0], "optB88-vdW": [3.2, 4.7, 5.7], "RPBE": [2.8, 4.3, 5.3], "range": [0.9, 0.7, 0.7], "range_without_RPBE": [0.5, 0.3, 0.3]}}}, "in_rev-vdW-DF2": {"apart": {"SiF(CH3)2*": "Si to 1 Ir", "CH3*": "C to 1 Ir", "SiFCH3*": "Si to 2 Ir"}, "along_the_path": {"before": {"eV_against_the_top_on_the_structures_mesh": -0.28, "parting_Si5–C6_Å": 1.88, "bonded": "Si to 1 Ir"}, "top": {"eV_against_the_top_on_the_structures_mesh": 0.0, "parting_Si5–C6_Å": 2.01, "bonded": "Si to 2 Ir; C to 1 Ir"}, "after": {"eV_against_the_top_on_the_structures_mesh": -0.45, "parting_Si5–C6_Å": 2.94, "bonded": "Si to 2 Ir; C to 2 Ir; H to 1 Ir"}}, "at_the_top": {"bonds_to_the_slab_Å": {"Si5–Ir(s)": [2.35, 2.66], "C6–Ir(s)": [2.4]}, "own_bonds_Å": {"C1–Si5": 1.88, "Si5–C6": 2.01, "Si5–F10": 1.64}, "bader_charge_e": 0.54, "bader_charges_e": {"C1": -0.7, "Si5": 2.5, "C6": -0.68, "F10": -0.87}, "work_function_eV": {"clean": 5.75, "with_it": 5.17}, "d_band_centre_of_the_bonded_atoms_when_clean_eV": -2.13, "largest_move_of_a_slab_atom_Å": 0.14, "wavenumbers_cm-1": "90i 36 89 151 166 184 190 217 239 264 346 418 597 674 731 748 788 802 1189 1224 1351 1357 1389 1400 2827 2930 2935 3017 3026 3048", "structure_Å": "C1 0.00 0.00 3.40; H2 -0.78 0.72 3.10; H3 -0.46 -1.00 3.43; H4 0.37 0.26 4.41; Si5 1.41 0.00 2.17; C6 2.17 1.82 2.53; H7 2.87 2.56 2.09; H8 2.80 1.38 3.33; H9 1.32 2.38 2.94; F10 2.58 -0.91 2.87; Ir(s) 0.79 -0.84 0.06; Ir(s) 2.18 1.54 0.14"}}, "run_times": ["a search for a fragment's poses with the learned potential PET-MAD (106 atoms): 479 s on 16 vCPUs (AMD EPYC).", "a search for a step's saddles with the learned potential PET-MAD (106 atoms): 1,289 s on 16 vCPUs (AMD EPYC).", "rev-vdW-DF2 search for a saddle and its ends in our DFT code, with the learned potential PET-MAD choosing the steps, 2 runs (106 atoms): 1,191 to 1,195 s each on 16 vCPUs (Intel Xeon).", "rev-vdW-DF2 relaxation of a slab in our DFT code (96 atoms): 58 s on 16 vCPUs (AMD EPYC).", "rev-vdW-DF2 single point on a slab in our DFT code, with a search for lower electronic states, 3 runs (96 to 106 atoms): 30 to 550 s each on 16 vCPUs (AMD EPYC).", "r²SCAN+rVV10 single point on a slab in our DFT code, with a search for lower electronic states, 2 runs (96 to 106 atoms): 206 to 288 s each on 16 vCPUs (AMD EPYC).", "optB88-vdW single point on a slab in our DFT code, with a search for lower electronic states, 2 runs (96 to 106 atoms): 52 to 274 s each on 16 vCPUs (AMD EPYC, Intel Xeon).", "RPBE single point on a slab in our DFT code, with a search for lower electronic states, 2 runs (96 to 106 atoms): 39 to 165 s each on 16 vCPUs (AMD EPYC, Intel Xeon).", "searches for saddles and their ends with a learned potential, and not DFT (106 atoms): 33 s on one shared H100.", "rev-vdW-DF2 force constants of an adsorbate by finite differences in our DFT code, 2 runs (106 atoms): 1,052 to 1,592 s each on 16 vCPUs (AMD EPYC, Intel Xeon)."]}